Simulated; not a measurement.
{"formula": "CsDyS4", "space_group": "P4/nbm", "property": "point defect", "of": {"defect": "Br on S's site"}, "method": {"name": "HSE06 supercell at one k-point, with the atoms held where r²SCAN+rVV10 left them after a search in PBEsol, and corrected for its size", "program": "VASP 6.6.1, with our DFT code for the band gap and the permittivities, and pydefect 0.10.1 for the correction", "known_error": "Twenty donors' levels were 0.13 eV from measured ones on average, but the eight deeper than 0.1 eV were 0.3 off and the worst 1.2; it binds localised holes less deeply than our study in r²SCAN, by up to 2 eV in the widest gaps."}, "notes": ["Charges from +1 to −1 were calculated, in a supercell of 48 atoms whose images lie 11.9 Å apart. There, at one mean-value k-point, away from Γ, VASP relaxed eleven defect structures with PBEsol, and then, with r²SCAN+rVV10, the best at each charge that the defect held. A relaxation stops, often at its first step in the second functional, once it is predicted to gain under 4 meV more in the first or 8 meV in the second, and that gain is counted. One that runs out of steps may have up to 50 meV left. The size correction (after Kumagai and Oba) uses a static permittivity of 7.0 to 10.0 by axis.", "Only the nearest neighbours are listed, so longer bonds may be left out.", "The remaining notes are on the crystal's structure and ground state.", "Dy is calculated as trivalent, with its 4f electrons held in the core, so their moment and levels are left out. Its PAW file is pslibrary's, regenerated with an added f projector that was set by agreement with VASP.", "The gap in r²SCAN+rVV10 is typically 20 to 30% too narrow, by our tests."], "caution": "Some of these results are doubtful; see the notes after them.", "values": {"host_band_gap_eV": 1.99, "stable_charges": [1, 0, -1], "transition_levels": [{"charges": "+1/0", "above_valence_band_eV": 0.64, "below_conduction_band_eV": 1.35}, {"charges": "0/-1", "above_valence_band_eV": 0.7, "below_conduction_band_eV": 1.29}]}, "structure": {"origin_choice": 2, "cell": {"a": 5.931, "c": 8.568}, "sites": [["Cs", "2a", 0.25, 0.25, 0], ["Dy", "2b", 0.25, 0.25, 0.5], ["S", "8m", 0.1245, 0.8755, 0.3125]], "relaxed_in": "r²SCAN+rVV10", "starting_structure": "a calculated one from the Alexandria database"}, "ground_state": {"method": "r²SCAN+rVV10", "program": "our DFT code", "energy_above_hull_meV_per_atom": 2, "magnetic_order_without_4f_moments": "none"}, "notes_on_the_results": {"notes": ["VASP then ran HSE06 on four of the defect's structures and on the perfect cell, with the atoms held. Those are the states that were stable in r²SCAN or might become so, and the hybrid hasn't tested any other charge. The valence-band top is the perfect cell's highest level, moved by r²SCAN's step from its k-point to the true top, and the gap of 2.0 eV is HSE06's by our DFT code. The 4f electrons of Dy are held in the core, so any band edge, level or trapping that they would bring is left out.", "As the Fermi level rises through the gap, the defect's charge goes from +1 to 0, then −1. (+1/0) lies 0.64 eV above the valence-band top and 1.35 eV below the conduction-band bottom. (0/−1) lies 0.70 eV above the valence-band top and 1.29 eV below the conduction-band bottom.", "Counting from the valence-band top, the study from r²SCAN+rVV10's energies, in the same gap, has (+1/0) unsettled at 0.46 eV; (0/−1) at 0.74 eV. That study's energy at a charge of 0 isn't plain r²SCAN's, whose self-interaction tends to spread a carrier. The trapped hole's energy is taken from its orbital, as calculated in the same structure without that carrier.", "At a charge of +1, it has 5 S at 2.88 to 3.37 Å, 2 Dy at 2.94 Å and 1 Cs at 3.50 Å, where S had 5 S at 2.11 to 3.31 Å, 2 Dy at 2.84 Å and 1 Cs at 3.56 Å, and one S atom has moved 0.8 Å away from the defect's site. At a charge of 0, with one unpaired electron and 62% of the atoms' spin on one S, it has 3 S at 2.71 to 3.25 Å and 2 Dy at 2.92 Å, where S had 3 S at 2.11 to 3.31 Å and 2 Dy at 2.84 Å. At a charge of −1, it has 2 Dy at 2.85 Å, 5 S at 2.97 to 3.42 Å and 2 Cs at 3.42 Å, where S had 5 S at 2.11 to 3.31 Å, 2 Dy at 2.84 Å and 2 Cs at 3.56 Å, and lies 0.4 Å off the site.", "With self-interaction taken out, the study in r²SCAN traps a hole 0.74 eV from the valence-band top, at a charge of 0. Methods can differ by half an eV or more on such a carrier, even on one structure.", "The charge 0 is stable by only 0.03 eV, which is within this method's error, so it may not be stable at all."]}, "run_times": {"this_property": ["Our DFT code, r²SCAN single point, 2 runs (12 atoms): 5 s (36 k-points) and 10 s (150 k-points) on 4 vCPUs (AMD EPYC).", "Our DFT code, r²SCAN single point with band energies (12 atoms, 36 k-points, bands at 65 k-points): 7 s on 16 vCPUs (AMD EPYC).", "Our DFT code, r²SCAN single point with band energies, 2 runs (12 atoms): 7 s (36 k-points, bands at 17 k-points) and 8 s (64 k-points, bands at 4 k-points) on 4 vCPUs (AMD EPYC).", "Our DFT code, HSE06 single point with band energies (12 atoms, 64 k-points, bands at 1 k-point): 84 s on 16 vCPUs (AMD EPYC).", "Our DFT code, r²SCAN DFPT Γ-point phonons, permittivity and Born charges with their ground state (12 atoms, 64 k-points, 64-point k-mesh for the field's response in a reduced basis, 672-point k-mesh for the sum of the electric susceptibility): 3.4 min on 16 vCPUs (AMD EPYC).", "pydefect, finite-size charge corrections, 24 runs: 1 to 3 s each on 4 vCPUs (AMD EPYC), summing to 51 s.", "Its runs, timed or not, include those on the perfect crystal, and the semilocal search for the defect's structures."]}}